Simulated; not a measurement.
{"formula": "Ca2NbPt4Ge3", "space_group": "P-4m2", "property": "relaxed structure and formation energy", "method": {"name": "r²SCAN", "program": "our DFT code", "known_error": "On alloys and other crystals with few anions or none in our tests, it missed measured formation enthalpies by 0.05 eV per atom and volumes by 1.5% on average. Its competing phases and elements may have used any of our builds. Put on one zero, their energies agreed within 0.13 meV per atom in nine of ten, but about one magnetic run in fifty ended in another state."}, "notes": ["A learned potential took the relaxation's first steps, and DFT finished it. No distortion of lower symmetry was looked for, except any that an order of spins or orbitals brings, so the crystal may be unstable against one.", "The values with spin–orbit coupling rest on a further run, with no atom moved. All the others leave it out. In our tests on six compounds, our DFT code and VASP differed by 0.01 eV per atom on average in the coupling's effect on the formation energy.", "The hull is built from a list of measured and predicted phases of these elements, in the same method. Most of those were relaxed by a learned potential and then loosely by DFT, which in a few left the potential's cell as it was.", "In our tests the cohesive energies of 22 transition metals missed by 0.4 eV per atom on average, and a compound carries its elements' errors in proportion.", "The states at the Fermi level are averaged over about 0.1 eV.", "A label such as Pt1 counts that element's sites, in the structure's order.", "Our list of phases has no other structure of this formula, so none was compared."], "values": {"formation_energy_eV_per_atom": -0.809, "energy_above_hull_meV_per_atom": 55, "cohesive_energy_eV_per_atom": 5.3, "band_gap_eV": 0.0, "states_at_fermi_level_per_eV_per_atom": 0.69, "unenhanced_sommerfeld_coefficient_mJ_per_K2_per_mol_of_atoms": 1.64, "density_g_per_cm3": 10.33, "volume_Å3_per_atom": 18.82, "magnetic_order": "none", "formation_energy_with_spin_orbit_eV_per_atom": -0.796, "band_gap_with_spin_orbit_eV": 0.0, "states_at_fermi_level_with_spin_orbit_per_eV_per_atom": 0.64, "dimensions_of_bonding": 3, "is_polar": false, "nearest_neighbours_Å": {"Pt–Ge": 2.44, "Nb–Pt": 2.59, "Ca–Ge": 3.12}, "neighbours": {"Ca": "6 Ge (4 at 3.12 and 2 at 3.56 Å), 8 Pt (4 at 3.22 and 4 at 3.33 Å) and 2 Nb at 3.56 Å [1 more Ge at 4.11 Å]", "Nb": "4 Pt at 2.59 Å, 4 Ge at 2.92 Å and 4 Ca at 3.56 Å [distorted cuboctahedron]", "Pt1 and Pt2": "4 Ge at 2.56 Å, 4 Pt at 2.92 Å and 4 Ca at 3.33 Å", "Pt3": "3 Ge (1 at 2.44 and 2 at 2.59 Å), 2 Nb at 2.59 Å and 4 Ca at 3.22 Å", "Ge1": "4 Pt at 2.59 Å, 4 Nb at 2.92 Å and 4 Ca at 3.56 Å [distorted cuboctahedron]", "Ge2": "5 Pt (1 at 2.44 and 4 at 2.56 Å) and 4 Ca at 3.12 Å"}, "lowest_mixture_of_other_formulas": [{"formula": "CaPt2Ge2", "space_group": "P2_1/c", "share_of_atoms": 0.385, "formation_energy_eV_per_atom": -0.848, "structure_is_from": "OQMD"}, {"formula": "CaPtGe", "space_group": "Pnma", "share_of_atoms": 0.369, "formation_energy_eV_per_atom": -0.979, "structure_is_from": "the Materials Project"}, {"formula": "NbPt2", "space_group": "Immm", "share_of_atoms": 0.185, "formation_energy_eV_per_atom": -0.77, "structure_is_from": "the Materials Project"}, {"formula": "Nb5Ge3", "space_group": "I4/mcm", "share_of_atoms": 0.061, "formation_energy_eV_per_atom": -0.555, "structure_is_from": "Alexandria"}], "energy_above_that_mixture_meV_per_atom": 55}, "structure": {"cell": {"a": 4.135, "c": 11.006}, "sites": [["Ca", "2g", 0, 0.5, 0.2632], ["Nb", "1a", 0, 0, 0], ["Pt", "1c", 0.5, 0.5, 0.5], ["Pt", "1d", 0, 0, 0.5], ["Pt", "2g", 0, 0.5, 0.8585], ["Ge", "1b", 0.5, 0.5, 0], ["Ge", "2g", 0, 0.5, 0.6368]], "relaxed_in": "r²SCAN", "before_relaxation": {"source": "a calculated one from the Alexandria database", "space_group": "P-4m2", "cell": {"a": 4.161, "c": 11.13}, "sites": [["Ca", "2g", 0, 0.5, 0.2625], ["Nb", "1a", 0, 0, 0], ["Pt", "1c", 0.5, 0.5, 0.5], ["Pt", "1d", 0, 0, 0.5], ["Pt", "2g", 0, 0.5, 0.8577], ["Ge", "1b", 0.5, 0.5, 0], ["Ge", "2g", 0, 0.5, 0.6361]]}}, "notes_on_the_results": {"notes": ["The formation energy is relative to fcc Ca, bcc Nb, fcc Pt and diamond Ge.", "No lower state came from starting with parallel or opposed spins."]}, "run_times": {"relaxation_and_ground_state": ["The learned potential PET-MAD, first guess at the structure, which DFT may not use (10 atoms): 16 s on 4 vCPUs (Intel Xeon).", "Our DFT code, r²SCAN single point, 8 runs (10 atoms): from 12 s (196 k-points, light settings) to 27 s (196 k-points, spin-polarised, light settings) on 4 vCPUs (AMD EPYC), summing to 2.5 min.", "Our DFT code, r²SCAN single point, 3 runs (20 atoms, spin-polarised, light settings): from 19 s (100 k-points) to 38 s (128 k-points) on 16 vCPUs, summing to 77 s.", "Our DFT code, r²SCAN relaxation (10 atoms, 196 k-points, 6 steps): 37 s on 4 vCPUs (AMD EPYC).", "Our DFT code, r²SCAN single point with band energies (10 atoms, 256 k-points, bands at 115 k-points): 8 s on 16 vCPUs (AMD EPYC).", "Our DFT code, r²SCAN single point with density of states (10 atoms, 147 k-points, 1,176-point k-mesh for the density of states): 27 s on 4 vCPUs (AMD EPYC).", "Our DFT code, r²SCAN+SOC single point with density of states (10 atoms, 147 k-points, 1,176-point k-mesh for the density of states): 53 s on 16 vCPUs (Intel Xeon).", "Together these used 52 vCPU-minutes."]}}